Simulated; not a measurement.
{"formula": "Ti2TaP2", "space_group": "P4/mbm", "property": "plasma frequency and Fermi velocity", "method": {"name": "r²SCAN", "program": "The DFT code and BoltzTraP2 26.3.1", "known_error": "In our tests on 28 metals, its plasma frequencies missed the measured ones by 13% in the median and were mostly too high, most of all in the magnets Fe and FeSn, at 1.7 and 2.6 times the measured."}, "notes": ["BoltzTraP2 interpolated the bands from 150 irreducible k-points. The sums over the Fermi surface are at 300 K, without spin–orbit coupling. The plasma frequency is Drude's, unscreened. All electrons are taken to have one mean free path λ, which isn't calculated. Correlations that make electrons heavier are left out."], "structure": {"cell": {"a": 6.578, "c": 3.379}, "sites": [["Ti", "4g", 0.1565, 0.6565, 0], ["Ta", "2b", 0, 0, 0.5], ["P", "4h", 0.3591, 0.8591, 0.5]], "relaxed_in": "r²SCAN", "starting_structure": "a calculated one from the Alexandria database"}, "values": {"plasma_frequency_eV": 3.91, "rms_fermi_velocity_1e5_m_per_s": 3.93, "resistivity_times_mean_free_path_1e-16_ohm_m2": 13.9, "lowest_plasma_frequency_eV": 3.25, "highest_plasma_frequency_eV": 4.21, "resistivity_times_mean_free_path_along_best_axis_1e-16_ohm_m2": 12.9, "resistivity_times_mean_free_path_along_worst_axis_1e-16_ohm_m2": 16.6}, "ground_state": {"method": "r²SCAN", "program": "dft", "energy_above_hull_meV_per_atom": 72, "magnetic_order": "none"}, "notes_on_the_results": {"notes": ["The plasma frequency is 4.21 eV in the ab plane and 3.25 along c, with a root mean square of 3.91. On their own k-mesh, these sums have 0.55 states per eV and atom at the Fermi level.", "The resistivity times λ is 12.9 × 10⁻¹⁶ Ω m² in the ab plane and 16.6 along c, with a harmonic mean of 13.9."]}, "run_times": {"this_property": ["r²SCAN single point with band energies (10 atoms, 300 k-points, bands at 64 k-points): 22 s on 4 vCPUs (Intel Xeon).", "r²SCAN single point with band energies, 2 runs (10 atoms, 300 k-points): 11 s (bands at 150 k-points) and 12 s (bands at 320 k-points) on 16 vCPUs (Intel Xeon).", "BoltzTraP2, band interpolation and Boltzmann transport, 2 runs (10 atoms, 7 bands): 3 s (64 irreducible k-points) and 3 s (150 irreducible k-points) on 4 vCPUs (AMD EPYC).", "Together these used 8.0 vCPU-minutes."]}}